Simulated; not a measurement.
{"formula": "KSbSe2", "space_group": "P-1", "property": "the gap in a hybrid made for molecules, with unscreened exchange at long range", "method": {"name": "a long-range corrected hybrid, starting from the crystal as relaxed in r²SCAN+rVV10", "program": "dft", "settings": {"hybrid": "CAM-B3LYP"}, "run_in": "CAM-B3LYP", "as_run": ["The DFT code calculated the crystal as relaxed in r²SCAN+rVV10, with no atom moved, in CAM-B3LYP, which has 19% exact exchange at short range and 65% at long range, with parameters fitted to molecules."], "in_general": "CAM-B3LYP (Yanai et al., 2004) and LC-ωPBE (Vydrov and Scuseria, 2006) lack a crystal's screening. Spin–orbit coupling and zero-point motion are left out. Allowing for those, in our tests CAM-B3LYP's gaps were 1 to 3 eV too wide in semiconductors and main-group oxides, and LC-ωPBE's 4 to 5, reaching 5 and 7 with partly filled d shells. CAM-B3LYP was within about 1 eV in alkali halides and alkaline-earth fluorides. The DFT code gives the levels and the moments. Our own scripts find the band edges, taking levels between the k-mesh's points from a like hybrid of shorter range."}, "notes": ["The DFT code calculated the crystal as relaxed in r²SCAN+rVV10, with no atom moved, in CAM-B3LYP, which has 19% exact exchange at short range and 65% at long range, with parameters fitted to molecules."], "values": {"band_gap_by_CAM-B3LYP_in_eV": 4.58}, "structure": {"cell": {"a": 6.435, "b": 6.435, "c": 12.427, "alpha": 99.34, "beta": 99.13, "gamma": 103.32}, "sites": [["K", "2i", 0.063, 0.3236, 0.1538], ["K", "2i", 0.4125, 0.7244, 0.5868], ["Sb", "2i", 0.0772, 0.1989, 0.65], ["Sb", "2i", 0.4897, 0.7742, 0.087], ["Se", "2i", 0.0681, 0.216, 0.4066], ["Se", "2i", 0.1009, 0.2142, 0.8796], ["Se", "2i", 0.4757, 0.8155, 0.8628], ["Se", "2i", 0.493, 0.2524, 0.6753]], "relaxed_in": "r²SCAN+rVV10", "starting_structure": "a measured one from the Crystallography Open Database"}, "notes_on_the_results": {"notes": ["Band gap (CAM-B3LYP): 4.58 eV, indirect, from the zone-boundary point k = (0.5, −0.5, 0) to a point near k = (−0.49, 0.15, 0.32). The least direct gap is 4.60 eV, at a point near k = (−0.48, 0.46, 0.1). r²SCAN+rVV10's own gap is 1.64 eV, from the zone-boundary point k = (0, 0.5, 0) to a point near k = (−0.49, 0.15, 0.32), and its least direct gap is 1.72 eV. Here k is in the reciprocal axes of the conventional cell."]}, "run_times": {"this_calculation": ["CAM-B3LYP single point (16 atoms, 24 k-points): 7.5 min on 32 vCPUs (AMD EPYC).", "The DFT code, double-range-separated hybrid single point with band energies (16 atoms, 24 k-points, bands at 9 k-points): 7.8 min on 32 vCPUs (AMD EPYC).", "Together these used 8.2 vCPU-hours."]}}